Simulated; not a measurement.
{"formula": "CsCu2F4", "space_group": "C2/c", "property": "Bader charges", "method": {"name": "r²SCAN+U (U = 3 eV on Cu), with Bader's analysis of the density", "program": "our DFT code", "known_error": "In our tests on over 100 crystals, our DFT code's and VASP's mean charges of an element differed by 0.01 e in the median, and by about 0.3 e at most, in perchlorates, where our DFT code's match a calculation with all the electrons."}, "notes": ["Sites are numbered by element in the order of the structure's list, and are given only where an element's atoms differ by 0.05 e or more.", "A Bader charge is not an oxidation state: in a salt it's usually smaller, and in an alloy it also counts how the atoms share the space.", "Our own script averages the atoms' charges, and gives any maximum of the density on a bond between two like atoms of a non-metal or metalloid to those atoms.", "The remaining notes are on the crystal's structure and ground state.", "In our tests on five chlorides and bromides, the gap in r²SCAN with a U was up to 1.5 eV too narrow. We have tested no fluoride, whose gap may be several eV too narrow.", "r²SCAN+U can choose the wrong magnetic order, or give one to a crystal that really has none.", "With a U, an order of the d orbitals can distort a crystal far more than it really does."], "caution": "The crystal's structure or ground state is in some doubt; see the notes after the results.", "values": {"mean_charges_e": {"Cs": 0.92, "Cu": 1.06, "F": -0.76}, "charges_of_unlike_sites_e": {"Cu1": 0.83, "Cu2": 1.3}, "mean_basin_volumes_Å3": {"Cs": 33.6, "Cu": 13.6, "F": 14.3}}, "structure": {"cell": {"a": 8.944, "b": 10.558, "c": 6.481, "beta": 129.54}, "sites": [["Cs", "4e", 0, 0.3708, 0.25], ["Cu", "4a", 0, 0, 0], ["Cu", "4c", 0.25, 0.25, 0], ["F", "8f", 0.128, 0.171, 0.6623], ["F", "8f", 0.2404, 0.4071, 0.8506]], "relaxed_in": "r²SCAN+U (U = 3 eV on Cu)", "starting_structure": "a calculated one from the Alexandria database"}, "ground_state": {"method": "r²SCAN+U", "program": "our DFT code", "energy_above_hull_meV_per_atom": 108, "magnetic_order": "antiferromagnetic", "kind_of_order_is_decided_in_this_method": false}, "notes_on_the_results": {"notes": ["The remaining notes are on the crystal's structure and ground state.", "The crystal's relaxation began in space group I4_1/a with 14 atoms in the primitive cell, and didn't keep that symmetry.", "The lowest calculated mixture of competing phases rests on the fitted energy of Cu, with which that metal's compounds are usually off by 0.1 eV for each of its atoms, and seldom by over 0.3. Alloys and other metal-rich compounds of Cu are left out in r²SCAN+U, and one of them might lower the mixture.", "Against the structure on which the magnetic orders were first compared, the lowest one's relaxation strains the crystal by up to 7.9% and shifts atoms by up to 0.19 Å."]}, "run_times": {"this_property": ["Our DFT code, r²SCAN+U single point with Bader charges (28 atoms, 216 k-points, spin-polarised): 95 s on 16 vCPUs (AMD EPYC)."]}}